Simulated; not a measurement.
{"formula": "AlI3Cl4", "space_group": "Pmn2_1", "property": "relaxed structure and formation energy", "method": {"name": "r²SCAN+rVV10", "program": "dft", "known_error": "On crystals of molecules or chains in our tests, it missed measured formation enthalpies by 0.07 eV per atom and volumes by 3% on average. Its competing phases and elements may have used any of our builds. Put on one zero, their energies agreed within 0.13 meV per atom in nine of ten, but about one magnetic run in fifty ended in another state."}, "notes": ["The values with spin–orbit coupling rest on a further run, with no atom moved. All the others leave it out.", "The hull is built from a list of measured and predicted phases of these elements, in the same method. Most of those were relaxed by a learned potential and then loosely by DFT, which in a few left the potential's cell as it was.", "The cohesive energy is relative to free atoms, and not to free molecules.", "A label such as I1 counts that element's sites, in the structure's order.", "The formation energy is relative to fcc Al, solid I₂ and Cl₂ molecules."], "caution": "Some of these results are doubtful; see the notes after them.", "values": {"formation_energy_eV_per_atom": -0.937, "energy_above_hull_meV_per_atom": 59, "cohesive_energy_eV_per_atom": 2.61, "band_gap_eV": 1.4, "gap_is_direct": false, "least_direct_gap_eV": 1.48, "density_g_per_cm3": 3.26, "volume_Å3_per_atom": 34.96, "magnetic_order": "none", "formation_energy_with_spin_orbit_eV_per_atom": -0.942, "band_gap_with_spin_orbit_eV": 1.35, "least_direct_gap_with_spin_orbit_eV": 1.4, "dimensions_of_bonding": 0, "is_polar": true, "nearest_neighbours_Å": {"Al–Cl": 2.1, "I–I": 2.74}, "neighbours": {"Al": "4 Cl (1 at 2.10, 2 at 2.12 and 1 at 2.27 Å) [AlCl₄ tetrahedron, angles 104 to 115°]", "I1": "2 I at 2.74 Å (101° apart)", "I2": "1 I at 2.74 Å and 1 Cl at 2.93 Å (I–I–Cl 177°)", "Cl1": "1 Al at 2.10 Å", "Cl2": "1 Al at 2.27 Å and 2 I at 2.93 Å", "Cl3": "1 Al at 2.12 Å"}, "lowest_mixture_of_other_formulas": [{"formula": "AlCl3", "space_group": "C2/m", "share_of_atoms": 0.5, "formation_energy_eV_per_atom": -1.856, "structure_is_from": "the Materials Project"}, {"formula": "I3Cl", "space_group": "Pmmn", "share_of_atoms": 0.5, "formation_energy_eV_per_atom": -0.137, "structure_is_by_analogy": true}], "energy_above_that_mixture_meV_per_atom": 59}, "structure": {"cell": {"a": 8.654, "b": 8.245, "c": 7.84}, "sites": [["Al", "2a", 0, 0.0932, 0], ["I", "2a", 0, 0.4869, 0.5569], ["I", "4b", 0.2449, 0.3047, 0.446], ["Cl", "2a", 0, 0.9753, 0.2377], ["Cl", "2a", 0, 0.8879, 0.8072], ["Cl", "4b", 0.2026, 0.2279, 0.9462]], "relaxed_in": "r²SCAN+rVV10", "before_relaxation": {"source": "a calculated one from the Alexandria database", "space_group": "Pmn2_1", "cell": {"a": 8.726, "b": 8.129, "c": 11.492}, "sites": [["Al", "2a", 0, 0.0545, 0], ["I", "2a", 0, 0.5308, 0.3874], ["I", "4b", 0.2442, 0.3185, 0.3606], ["Cl", "2a", 0, 0.8852, 0.1404], ["Cl", "2a", 0, 0.9006, 0.8317], ["Cl", "4b", 0.2061, 0.1947, 0.9873]]}}, "notes_on_the_results": {"notes": ["DFT reaches this structure both by itself and after a learned potential has taken the relaxation's first steps. No distortion of lower symmetry was looked for, except any that an order of spins or orbitals brings, so the crystal may be unstable against one.", "The crystal's relaxation moved far from the starting structure.", "The strongest bonds, judged by their lengths, form separate AlCl₄ and I₃ groups, and the shortest contact between those is I–Cl at 2.93 Å.", "No moments survive from a start with parallel spins.", "The band gap is indirect, from Γ to the zone-boundary point k = (0, 0.5, 0). The least direct gap lies at the zone-boundary point k = (0, 0.5, 0). Here k is in the reciprocal axes of the conventional cell.", "In our tests on crystals of molecules, so narrow a gap in r²SCAN+rVV10 was typically 25 to 40% narrower than HSE06's, which may itself be too narrow."]}, "run_times": {"relaxation_and_ground_state": ["The learned potential PET-MAD, first guess at the structure, which DFT may not use (16 atoms): 14 s on 4 vCPUs (Intel Xeon).", "r²SCAN+rVV10 single point, 3 runs (16 atoms): from 17 s (3×3×3 k-mesh) to 50 s (18 k-points, spin-polarised) on 4 vCPUs, summing to 90 s.", "r²SCAN+rVV10 relaxation, 4 runs (16 atoms): from 25 s (3×3×3 k-mesh, 2 steps) to 91 s (8 k-points, 13 steps) on 4 vCPUs, summing to 3.9 min.", "r²SCAN+rVV10 relaxation (16 atoms, 96 k-points, 2 steps): 4 s on one H100 GPU.", "r²SCAN+rVV10 single point with band energies (16 atoms, 3×3×3 k-mesh, bands at 39 k-points): 10 s on 16 vCPUs (AMD EPYC).", "r²SCAN+rVV10 single point with band energies (16 atoms, 3×3×3 k-mesh, bands at 9 k-points): 27 s on 4 vCPUs (Intel Xeon Platinum 8488C).", "r²SCAN+rVV10+SOC single point with band energies (16 atoms, 3×3×3 k-mesh, bands at 14 k-points): 2.3 min on 4 vCPUs (Intel Xeon Platinum 8259CL).", "Together these used 36 vCPU-minutes and 4 s of an H100."]}}